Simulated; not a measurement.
{"formula": "Y2IrPtIn4", "space_group": "Amm2", "property": "surface energy and work function", "of": {"face": "(1 0 0)", "terminations": ["In, with YIr at 1.53 Å beneath it as cut", "In, with YPt at 1.55 Å beneath it as cut"]}, "method": {"name": "r²SCAN on a slab", "program": "dft", "known_error": "In our r²SCAN tests, work functions were 0.2 eV too low on average and up to 0.7 (37 faces of 16 crystals), and five elements' mean surface energies within 21% of measurement; compounds' are untested."}, "notes": ["The surface stress is rough: in our test on one face of a metal, it went from 0.8 to 1.9 N/m with the mesh and the thickness.", "The cut breaks 17.6 Y–In (3.25 to 3.27 Å), 13.2 In–In (3.02 to 3.26 Å), 4.4 Ir–In (2.74 Å) and 4.4 Pt–In (2.76 Å) bonds per nm², for the two new faces together.", "The slab's two sides differ, so its energy and stress are their means, and any pair of numbers is in the order of the terminations.", "The slab is bare and stoichiometric. A learned potential (PET-OMat) chose its cut and starting positions, from which r²SCAN relaxed it, with its middle held. A reconstruction may have been missed, and no other thickness was tried.", "The values leave out spin–orbit coupling."], "structure": {"cell": {"a": 7.7, "b": 4.382, "c": 10.4}, "sites": [["Y", "2a", 0, 0, 0], ["Y", "2b", 0.5, 0, 0.1445], ["Ir", "2a", 0, 0, 0.2887], ["Pt", "2b", 0.5, 0, 0.8568], ["In", "4c", 0.1983, 0, 0.7131], ["In", "4c", 0.2988, 0, 0.4324]], "relaxed_in": "r²SCAN", "starting_structure": "a calculated one from the Open Quantum Materials Database", "slab": {"atoms": 16, "thickness_A": 15.4, "surface_cell": {"a": 4.38, "b": 5.64, "gamma": 67.2}}}, "values": {"mean_surface_energy_J_per_m2": 1.25, "work_function_eV": [3.98, 4.06], "mean_tensile_surface_stress_averaged_over_directions_N_per_m": 2.2, "outer_atoms_move_out_from_slab_middle_A": [{"In": -0.02}, {"In": -0.06}]}, "ground_state": {"method": "r²SCAN", "program": "dft", "energy_above_hull_meV_per_atom": 7, "magnetic_order": "none"}, "notes_on_the_results": {"notes": ["Another cut of this face gives 1.31 J/m², as the mean of its two sides."]}, "run_times": {"this_property": ["The learned potential PET-OMat, first guess at the structure, which DFT may not use (8 atoms): 8 s on 4 vCPUs (Intel Xeon).", "The learned potential PET-OMat, screening and relaxations of candidate slabs, 3 runs (at most 112 atoms): from 21 s (1 face) to 2.4 min (14 faces) on 16 vCPUs (Intel Xeon), summing to 3.4 min.", "r²SCAN relaxation in a fixed cell, 4 runs (cell with vacuum): from 24 s (16 atoms, 81 k-points, 6 steps) to 2.6 min (32 atoms, 35 k-points, 6 steps) on 16 vCPUs, summing to 5.1 min.", "r²SCAN single point, 8 runs: from 28 s (24 atoms, 104 k-points, cell with vacuum) to 2.7 min (32 atoms, 70 k-points, cell with vacuum) on 16 vCPUs, summing to 8.5 min.", "Together these used 4.5 vCPU-hours.", "These runs were for 4 cuts of its faces together."]}}